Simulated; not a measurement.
{"formula": "SiC", "crystal": "3C-SiC", "space_group": "F-43m", "property": "how much a point defect lowers the lattice thermal conductivity", "of": {"defect": "Mo on Si's site", "site": "4a (0, 0, 0)", "charge": 0, "unpaired_electrons": 2, "guest's_distance_from_that_site_in_r²SCAN_Å": 0.0, "masses_amu": {"Mo": 96.0, "Si": 28.1}, "1e20_per_cm3_as_percent_of_the_atoms": 0.1}, "series": ["Defects on Si's site in 3C-SiC, at a charge of 0, as scatterers of heat", "Mo on Si's site in 3C-SiC, at each charge, as a scatterer of heat", "Mo on Si's site in different crystals, at a charge of 0, as a scatterer of heat"], "method": {"programs": "VASP 6.6.1 for the forces, phono3py 4.13 for three-phonon scattering and the Boltzmann equation, FourPhonon 1.3 for four-phonon scattering, and our own scripts for the sum over the three lowest branches, isotope scattering (by Tamura's formula), relaxations, force constants and T-matrix", "steps": ["The defect's spin and starting structure were taken from a separate search of ours in VASP, among several structures. By that search's energies in r²SCAN, set against HSE06's band edges, this is its stable charge for Fermi levels from 1.45 to 2.23 eV above the valence-band top, in a gap of 2.23 eV.", "It was relaxed in r²SCAN in supercells of 64 and 216 sites, and from r²SCAN's structure in HSE06 and in PBEsol in 64, each at that method's own lattice constants, with its spin held. Since one k-point can distort a defect in the small supercell, r²SCAN relaxed it there with 4 symmetric ones, and the force that one alone then leaves was taken out of the other two methods' relaxations. Its distances and stretching constants are given for the large supercell in r²SCAN, and for the small one in the other two. ", "In each of those, force constants were calculated for the guest and its first neighbours, and for any far-moved or spin-bearing atoms and their neighbours, by moves of ±0.02 Å, with symmetry used for equivalent atoms. In r²SCAN's small supercell that was done for the nearest 17 atoms, out to about the second neighbours, and every method takes the outer ones' part from there. HSE06 and PBEsol take the change from the small supercell to the large one from r²SCAN. Further out, to about 8 Å, the change in the force constants comes from the defect's strain and the pure crystal's third-order constants.", "Each phonon's rate of scattering is the T-matrix's, which holds to all orders for one defect in an endless crystal (after Mingo and others, 2010). It's averaged over the defect's orientations, multiplied by the concentration, and added to the phonon's other rates. A rate that is given for a frequency is a weighted mean over the phonons within about 12% of it, each scaled to it as the fourth power (or within about 20% and as the square, for the pure crystal's). So near a sharp resonance it can be far from the rate at that very frequency. Mass and bonds interfere, so their separate parts don't add up to the whole. A resonance here is a frequency at which one scattering channel's phase shift rises through an odd multiple of π/2, where that channel scatters as strongly as it can. It may be sharp or very broad, and is counted only if the shift goes on by at least 0.1π before it falls back. The shifts are found with the crystal's spectrum smoothed over about 0.2% of its highest frequency, so a resonance that needs a sharper feature of that spectrum, such as a flat band's edge, isn't counted. In 200 tests on coarser grids of frequencies and wavevectors, 96% gave the same result within 3%. In the others the lowest resonance moved by up to 60%, or was found on only one grid.", "The pure crystal was relaxed in each method, at 0 K and with no thermal expansion. HSE06's was relaxed in r²SCAN with the hybrid's change in the forces and stress added, as found in a supercell of 64 atoms.", "Its harmonic force constants come from moving each atom by ±0.02 Å, in r²SCAN in a supercell of 216 atoms. HSE06's and PBEsol's are those, plus the method's own difference from r²SCAN in 64 atoms. Each supercell has one k-point, away from Γ, and a cutoff of 420 eV. The dipoles' long-range part has VASP's Born charges in PBEsol, and the electronic permittivity in r²SCAN from our DFT code. It's multiplied by 1.02 in HSE06 and 0.92 in PBEsol, as fitted to their distant force constants.", "Its third- and fourth-order constants were fitted to the forces in small, randomly shaken supercells, in r²SCAN and in PBEsol. HSE06 has no fit of its own. It takes r²SCAN's, with the third order multiplied by 1.02, the ratio of the two methods' cubic forces in one shaken supercell.", "The conductivity is the lattice's alone, with three-phonon, four-phonon and natural isotope scattering, and is a mean over directions unless one is named. Relaxation times were summed over a mesh of 29,791 wavevectors, except in the three lowest branches, which our own script summed over 6,000 distinct ones that crowd towards Γ. There the three- and four-phonon rates are interpolated, with the three-phonon ones near Γ calculated on meshes two and four times as fine. For longer waves than were calculated, both are taken to fall as the square of the frequency. What the full solution of the Boltzmann equation adds to the relaxation times' result was taken from a mesh of 9,261 wavevectors, and the tunnelling between branches was added."], "known_error": "This method missed our pass mark against measurements at 300 K. For 11 impurities that give few free carriers, r²SCAN's added thermal resistivity is typically off by a factor of 1.6, either way, where the mark was 1.5. The worst three are off by 2.5 to 3, and the conductivity itself typically by 22%. Of 21 pairs of their samples that differ clearly, 15 are in the right order. A twelfth impurity gave no result. The change in the force constants is cut off beyond the nearest atoms, in every method alike. Against r²SCAN's own forces for a frozen sound wave, on ten dopants, that put the bonds' part of the scattering off by about 10% in the middle of the acoustic band, and by a typical factor of 1.5 (2.7 at worst) at the lowest frequencies tested, either way. Against published calculations of 12 defects, r²SCAN's added resistivity is within 40% for nine. For three shallow dopants it's about two to four times smaller than theirs, which we haven't explained."}, "results": {"r²SCAN": {"mean_conductivity_at_300_K_W_per_m_K": {"pure": 477, "1e17 per cm³": 473, "1e18 per cm³": 447, "1e19 per cm³": 361, "1e20 per cm³": 197, "1e21 per cm³": 62.0}, "defects_per_cm3_that_lower_it_by": {"a tenth": 2e+18, "half": 5.8e+19}, "with_1e20_defects_per_cm3": {"fall_at_300_K_percent": 59, "added_thermal_resistivity_at_300_K_m_K_per_kW": 3.0, "conductivity_at_300_K_with_part_of_the_scattering_W_per_m_K": {"the change of mass alone": 207, "the change of the bonds alone": 288}, "other_conductivities_W_per_m_K": {"at 200 K": {"pure": 921, "with_defects": 267}, "at 400 K": {"pure": 317, "with_defects": 157}, "at 600 K": {"pure": 190, "with_defects": 113}, "with boundaries that limit free paths to 20 nm, at 300 K": {"pure": 37.9, "with_defects": 30.8}, "with boundaries that limit free paths to 100 nm, at 300 K": {"pure": 115, "with_defects": 68.3}, "with boundaries that limit free paths to 1000 nm, at 300 K": {"pure": 282, "with_defects": 110}}, "below_which_half_of_the_heat_is_carried_by_relaxation_times_at_300_K": {"frequency_THz": {"pure": 5.7}, "free_path_nm": {"pure": 470}}, "mean_scattering_rates_of_phonons_at_300_K_per_ns": {"2 THz": {"by_the_defects": 0.74, "by_their_mass_alone": 0.47, "by_their_bonds_alone": 0.098, "in_the_pure_crystal": 1.9}, "3 THz": {"by_the_defects": 8.7, "by_their_mass_alone": 3.3, "by_their_bonds_alone": 0.55, "in_the_pure_crystal": 9.2}, "4 THz": {"by_the_defects": 240, "by_their_mass_alone": 19, "by_their_bonds_alone": 2.2, "in_the_pure_crystal": 8.1}, "6 THz": {"by_the_defects": 96, "by_their_mass_alone": 320, "by_their_bonds_alone": 40, "in_the_pure_crystal": 25}, "8 THz": {"by_the_defects": 74, "by_their_mass_alone": 97, "by_their_bonds_alone": 140, "in_the_pure_crystal": 28}, "12 THz": {"by_the_defects": 69, "by_their_mass_alone": 56, "by_their_bonds_alone": 46, "in_the_pure_crystal": 100}}}, "lowest_resonance": {"frequency_THz": 4.5}, "the_guest's_neighbours": [{"to": "4 C", "distance_Å": 2.03, "stretching_constant_eV_per_Å2": 11.8}], "Si's_neighbours_in_the_pure_crystal": [{"to": "4 C", "distance_Å": 1.89, "stretching_constant_eV_per_Å2": 10.0}], "principal_stiffnesses_against_moving_that_atom_alone_eV_per_Å2": {"Mo": [21.7, 21.7, 21.7], "Si in the pure crystal": [26.3, 26.3, 26.3]}}, "HSE06": {"mean_conductivity_at_300_K_W_per_m_K": {"pure": 517, "1e17 per cm³": 512, "1e18 per cm³": 482, "1e19 per cm³": 384, "1e20 per cm³": 204, "1e21 per cm³": 62.9}, "defects_per_cm3_that_lower_it_by": {"a tenth": 1.8e+18, "half": 5.2e+19}, "with_1e20_defects_per_cm3": {"fall_at_300_K_percent": 61, "added_thermal_resistivity_at_300_K_m_K_per_kW": 3.0, "conductivity_at_300_K_with_part_of_the_scattering_W_per_m_K": {"the change of mass alone": 216, "the change of the bonds alone": 299}, "other_conductivities_W_per_m_K": {"at 200 K": {"pure": 986, "with_defects": 273}, "at 400 K": {"pure": 344, "with_defects": 164}, "at 600 K": {"pure": 207, "with_defects": 119}, "with boundaries that limit free paths to 20 nm, at 300 K": {"pure": 39.1, "with_defects": 31.7}, "with boundaries that limit free paths to 100 nm, at 300 K": {"pure": 121, "with_defects": 71.3}, "with boundaries that limit free paths to 1000 nm, at 300 K": {"pure": 305, "with_defects": 116}}, "below_which_half_of_the_heat_is_carried_by_relaxation_times_at_300_K": {"frequency_THz": {"pure": 5.8}, "free_path_nm": {"pure": 510}}, "mean_scattering_rates_of_phonons_at_300_K_per_ns": {"2 THz": {"by_the_defects": 0.79, "by_their_mass_alone": 0.47, "by_their_bonds_alone": 0.11, "in_the_pure_crystal": 1.9}, "3 THz": {"by_the_defects": 10, "by_their_mass_alone": 3.3, "by_their_bonds_alone": 0.63, "in_the_pure_crystal": 8.5}, "4 THz": {"by_the_defects": 340, "by_their_mass_alone": 19, "by_their_bonds_alone": 2.5, "in_the_pure_crystal": 7.4}, "6 THz": {"by_the_defects": 87, "by_their_mass_alone": 320, "by_their_bonds_alone": 59, "in_the_pure_crystal": 22}, "8 THz": {"by_the_defects": 77, "by_their_mass_alone": 96, "by_their_bonds_alone": 130, "in_the_pure_crystal": 28}, "12 THz": {"by_the_defects": 70, "by_their_mass_alone": 56, "by_their_bonds_alone": 46, "in_the_pure_crystal": 91}}}, "lowest_resonance": {"frequency_THz": 4.4}, "the_guest's_neighbours": [{"to": "4 C", "distance_Å": 2.02, "stretching_constant_eV_per_Å2": 12.2}], "Si's_neighbours_in_the_pure_crystal": [{"to": "4 C", "distance_Å": 1.88, "stretching_constant_eV_per_Å2": 10.5}], "principal_stiffnesses_against_moving_that_atom_alone_eV_per_Å2": {"Mo": [21.7, 21.7, 21.7], "Si in the pure crystal": [27.0, 27.0, 27.0]}}, "PBEsol": {"mean_conductivity_at_300_K_W_per_m_K": {"pure": 463, "1e17 per cm³": 458, "1e18 per cm³": 432, "1e19 per cm³": 346, "1e20 per cm³": 183, "1e21 per cm³": 56.7}, "defects_per_cm3_that_lower_it_by": {"a tenth": 1.8e+18, "half": 5.3e+19}, "with_1e20_defects_per_cm3": {"fall_at_300_K_percent": 60, "added_thermal_resistivity_at_300_K_m_K_per_kW": 3.3, "conductivity_at_300_K_with_part_of_the_scattering_W_per_m_K": {"the change of mass alone": 196, "the change of the bonds alone": 261}, "other_conductivities_W_per_m_K": {"at 200 K": {"pure": 892, "with_defects": 248}, "at 400 K": {"pure": 306, "with_defects": 146}, "at 600 K": {"pure": 182, "with_defects": 105}, "with boundaries that limit free paths to 20 nm, at 300 K": {"pure": 37.5, "with_defects": 30.1}, "with boundaries that limit free paths to 100 nm, at 300 K": {"pure": 113, "with_defects": 66.5}, "with boundaries that limit free paths to 1000 nm, at 300 K": {"pure": 279, "with_defects": 107}}, "below_which_half_of_the_heat_is_carried_by_relaxation_times_at_300_K": {"frequency_THz": {"pure": 5.5}, "free_path_nm": {"pure": 510}}, "mean_scattering_rates_of_phonons_at_300_K_per_ns": {"2 THz": {"by_the_defects": 1.0, "by_their_mass_alone": 0.55, "by_their_bonds_alone": 0.14, "in_the_pure_crystal": 2.6}, "3 THz": {"by_the_defects": 17, "by_their_mass_alone": 4.1, "by_their_bonds_alone": 0.82, "in_the_pure_crystal": 8.7}, "4 THz": {"by_the_defects": 630, "by_their_mass_alone": 25, "by_their_bonds_alone": 3.5, "in_the_pure_crystal": 7.2}, "6 THz": {"by_the_defects": 66, "by_their_mass_alone": 290, "by_their_bonds_alone": 140, "in_the_pure_crystal": 25}, "8 THz": {"by_the_defects": 86, "by_their_mass_alone": 82, "by_their_bonds_alone": 110, "in_the_pure_crystal": 32}, "12 THz": {"by_the_defects": 82, "by_their_mass_alone": 58, "by_their_bonds_alone": 57, "in_the_pure_crystal": 100}}}, "lowest_resonance": {"frequency_THz": 4.0}, "the_guest's_neighbours": [{"to": "4 C", "distance_Å": 2.01, "stretching_constant_eV_per_Å2": 11.6}], "Si's_neighbours_in_the_pure_crystal": [{"to": "4 C", "distance_Å": 1.89, "stretching_constant_eV_per_Å2": 10.1}], "principal_stiffnesses_against_moving_that_atom_alone_eV_per_Å2": {"Mo": [19.8, 19.8, 19.8], "Si in the pure crystal": [25.2, 25.2, 25.2]}}}, "agreement": "At 300 K, 1e20 of these defects per cm³ lower the mean conductivity by 59% in r²SCAN, 61% in HSE06 and 60% in PBEsol. So the methods agree closely on the added resistivity, whose largest value is 1.11 times the smallest. Beside that of the Si that it replaces, the guest's mean stiffness is 18% lower in r²SCAN, 20% lower in HSE06 and 22% lower in PBEsol. In every method the change of mass alone scatters more than that of the bonds. The lowest resonance is at 4.5 THz in r²SCAN, 4.4 THz in HSE06 and 4.0 THz in PBEsol.", "structure": {"host": {"cell_in_Å": {"r²SCAN": {"a": 4.354}, "HSE06": {"a": 4.344}, "PBEsol": {"a": 4.358}}, "sites_in_r²SCAN": [["Si", "4a", 0.0, 0.0, 0.0], ["C", "4c", 0.25, 0.25, 0.25]], "starting_structure": "a measured one from the Crystallography Open Database"}, "the_guest's_place_in_r²SCAN_as_fractions_of_the_cell": [0.0, 0.0, 0.0], "nearby_atoms_in_r²SCAN_in_Å_from_the_guest_with_x_along_a_and_y_in_the_plane_of_a_and_b": [["Mo", 0.0, 0.0, 0.0], ["C", 1.17, 1.17, 1.17], ["C", -1.17, -1.17, 1.17], ["C", -1.17, 1.17, -1.17], ["C", 1.17, -1.17, -1.17], ["Si", -2.2, -2.2, 0.0], ["Si", -2.2, 0.0, -2.2], ["Si", 2.2, 0.0, 2.2], ["Si", 0.0, -2.2, 2.2], ["Si", 2.2, -2.2, 0.0], ["Si", 0.0, -2.2, -2.2], ["Si", -2.2, 2.2, 0.0], ["Si", -2.2, 0.0, 2.2], ["Si", 0.0, 2.2, 2.2], ["Si", 2.2, 2.2, 0.0], ["Si", 0.0, 2.2, -2.2], ["Si", 2.2, 0.0, -2.2]]}, "notes": {"on all the methods": ["These values are for this defect alone, spread at random, with no clusters or precipitates. The higher concentrations may be far more than the crystal can dissolve.", "Scattering by the defect's spin, or by its hopping between equivalent distortions, is left out.", "Spin–orbit coupling is left out.", "In r²SCAN, the added resistivity at 1e20 per cm³ changes by 5.8% without the finest mesh of wavevectors, by relaxation times, and by 1.3% if the second neighbours' own force constants come from the strain alone.", "In the small supercell, one k-point leaves a force of up to 0.10 eV/Å in r²SCAN on the structure that was relaxed with several. So the defect feels its periodic images strongly there, and the other methods' differences from r²SCAN are less sure.", "The pure crystal's own force constants and scattering rates were calculated once beforehand, in 93 core-hours, which the runs below leave out."], "on PBEsol": ["Left free, it lost some of the symmetry of r²SCAN's structure in the small supercell, but gained only 4 meV by that. The single k-point lacks that symmetry too and is the likely cause, so it was relaxed again with the symmetry held, and that is the structure used."]}, "run_times": ["r²SCAN relaxation in VASP, 2 runs (64 to 216 atoms): 426 to 2,199 s each on 32 vCPUs (AMD EPYC).", "r²SCAN relaxation in VASP (64 atoms): 64 s on 16 vCPUs (AMD EPYC).", "r²SCAN force constants in VASP (64 atoms): 607 s on 16 vCPUs (AMD EPYC).", "the change in the force constants, and the supercell's stability, 4 runs: 2 to 3 s each on 4 vCPUs (AMD EPYC).", "r²SCAN force constants in VASP, 2 runs (216 atoms): 1,575 to 2,689 s each on 32 vCPUs (AMD EPYC, Intel Xeon).", "the T-matrix, and the Boltzmann equation in phono3py, 3 runs: 329 to 486 s each on 16 vCPUs (AMD EPYC, Intel Xeon).", "the scattering's phase shifts, for any resonances, 3 runs: 83 to 100 s each on 16 vCPUs (Intel Xeon).", "HSE06 relaxation in VASP (64 atoms): 458 s on 16 vCPUs (Intel Xeon).", "HSE06 single point, with the orbitals' phases, in VASP (64 atoms): 257 s on 16 vCPUs (AMD EPYC).", "HSE06 force constants in VASP (64 atoms): 1,542 s on 16 vCPUs (AMD EPYC).", "PBEsol relaxation in VASP, 2 runs (64 atoms): 114 to 145 s each on 16 vCPUs (AMD EPYC).", "PBEsol force constants in VASP (64 atoms): 294 s on 16 vCPUs (AMD EPYC)."]}